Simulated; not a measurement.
{"formula": "GaAl3P4", "space_group": "P-43m", "property": "a dopant's or impurity's charge states, levels and formation energy", "of": {"defect": "Ru on Ga's site"}, "series": ["Guests on Ga's site in GaAl3P4 (P-43m)", "Ru on Ga's site in different crystals"], "results": {"r²SCAN": {"method": {"name": "r²SCAN supercell at one k-point, searched from several starting structures in PBEsol, corrected for its size, and set against HSE06's band edges, with the energies of the states that are stable or nearly so from a larger supercell of 96 atoms", "program": "VASP 6.6.1 for the supercells and the alignment of the band edges, and our DFT code for the host's permittivities, gap in HSE06 and competing phases, with our own scripts for the search, the relaxations and the size correction", "known_error": "As it's run here, against 33 measured levels of 4d and 5d metals on a site (21 in Si or Ge), this method was 0.18 eV off on average, or 14% of the gap (35% at worst), and mostly too high, where guessing mid-gap is 26% off. Any that it didn't find in the gap (5) count as at its edge. That passed our mark. The tests of the method as it's run here weren't blind: the calculation, and our rules for which values count, were refined after results on those cases had been seen, though nothing was fitted to them. Formation energies were checked only for 8 interstitial 3d metals in Si, and were 0.43 eV (16%) from measured ones on average, and mostly too low.", "formation_energies": "They are VASP's, all lowered by 0.03 eV, which is our DFT code's difference from it on single points at a charge of 0, each with its own elements. That is because VASP's PAW files here are lighter."}, "values": {"host_band_gap_in_HSE06_eV": 2.31, "stable_charges": [1, 0, -1, -2], "transition_levels": [{"charges": "+1/0", "above_valence_band_eV": 1.13, "below_conduction_band_eV": 1.18}, {"charges": "0/-1", "above_valence_band_eV": 1.81, "below_conduction_band_eV": 0.5}, {"charges": "-1/-2", "above_valence_band_eV": 2.24, "below_conduction_band_eV": 0.07}], "formation_energy_with_fermi_level_at_valence_band_top_eV": {"+2": 1.85, "+1": 1.51, "0": 2.64, "-1": 4.45, "-2": 6.69, "-3": 9.96}, "formation_energy_with_fermi_level_in_mid_gap_eV": 2.64, "growth_for_these_energies": {"favours_the_defect": "most", "chemical_potentials_from_elements_at_0_K_eV": {"Ru": -0.7, "Ga": -0.37}, "in_equilibrium_with": ["solid GaP from the Materials Project", "solid RuP₂ from the Materials Project", "solid AlP from the Materials Project", "solid Ru₂Al₃ from the Materials Project"]}, "unpaired_electrons": {"+1": 0, "0": 1, "-1": 2, "-2": 3}, "capture_of_a_carrier": {"charge_before": 1, "captures": "electron", "zero_phonon_line_eV": 1.18, "relaxation_energy_eV": 0.21, "mean_phonon_energy_meV": 38, "huang_rhys_factor": 5.4, "classical_barrier_to_nonradiative_capture_eV": 1.13, "emission_peak_if_radiative_eV": 0.97, "emission_width_at_300_K_eV": 0.26}}, "bader_charges": {"method": "Bader's partition of r²SCAN's density in our DFT code, on VASP's structures and spins, in units of e. They are usually much smaller than formal charges.", "by_the_cell's_charge": {"+1": {"guest": 0.25, "atom_that_it_replaces": 0.93, "nearest_neighbours": [{"element": "P", "count": 4, "mean_charge": -1.55, "in_the_perfect_crystal": -1.89}]}, "0": {"guest": 0.23, "atom_that_it_replaces": 0.93, "nearest_neighbours": [{"element": "P", "count": 4, "mean_charge": -1.69, "in_the_perfect_crystal": -1.89}]}, "−1": {"guest": 0.19, "atom_that_it_replaces": 0.93, "nearest_neighbours": [{"element": "P", "count": 4, "mean_charge": -1.82, "in_the_perfect_crystal": -1.89}]}, "−2": {"guest": 0.12, "atom_that_it_replaces": 0.93, "nearest_neighbours": [{"element": "P", "count": 4, "mean_charge": -1.94, "in_the_perfect_crystal": -1.89}]}}}, "second_code": {"method": "Our DFT code repeated the stable states in r²SCAN as single points on VASP's structures and spins, with its own PAW files and its own energies of the elements. It then searched each for a lower electronic state, with the spin free and the atoms held. The structures, the band edges, any change in a larger supercell and any hydrogen-like estimate are taken from the first calculation, so those aren't checked.", "levels_above_valence_band": {"(+1/0)": {"VASP_eV": 1.13, "dft_eV": 1.13, "difference_as_percent_of_the_gap": -0.2}, "(0/−1)": {"VASP_eV": 1.81, "dft_eV": 1.8, "difference_as_percent_of_the_gap": -0.4}, "(−1/−2)": {"VASP_eV": 2.24, "dft_eV": 2.23, "difference_as_percent_of_the_gap": -0.4}}, "formation_energy_from_the_elements_in_mid_gap": {"VASP_eV": 2.33, "dft_eV": 2.31, "difference_as_percent": -1.1}, "search_by_charge": {"+1": "It found no state more than 0.05 eV lower.", "0": "It found no state more than 0.05 eV lower.", "−1": "It found no state more than 0.05 eV lower.", "−2": "It found no state more than 0.05 eV lower."}}, "g0w0": {"method": "Our DFT code ran G₀W₀ from r²SCAN, without spin–orbit coupling, on the host's own cell, with a k-mesh of 3×3×3, and on the defect's closed shells, with the supercell's 48 sites and one k-point. A closed shell's quasiparticle gives the level with the atoms held, and our own code corrects that for the cell's size, taking its charge as a point. VASP's energy of the relaxation that follows is added where an electron leaves, and subtracted where one arrives. A level that takes several electrons at once is the mean of its steps. These levels weren't converged in the cell's size or checked against measurements, and a d or f level can depend strongly on the functional from which G₀W₀ starts.", "host's_gap_eV": 2.62, "levels": {"(+1/0)": {"r²SCAN's_level_as_percent_of_HSE06's_gap": 49, "G₀W₀'s_level_above_its_valence_band_eV": 1.23, "as_percent_of_its_gap": 47, "steps": [{"from_charge": 1, "to_charge": 0, "G₀W₀'s_level_with_the_atoms_held_eV": 1.42, "r²SCAN's_relaxation_energy_eV": 0.21, "change_in_a_larger_supercell_eV": 0.03}]}}}}, "HSE06": {"method": {"name": "HSE06 supercell at one k-point, with the atoms relaxed from where r²SCAN left them after a search in PBEsol, and corrected for its size, with r²SCAN's changes of energy in a larger supercell of 96 atoms", "program": "Our DFT code, after the semilocal runs in VASP 6.6.1, with our own scripts for the search, the relaxations and the size correction", "known_error": "As it's run here, against 33 measured levels of 4d and 5d metals on a site (21 in Si or Ge), this method was 0.12 eV off on average, or 10% of the gap (32% at worst), and mostly too high, where guessing mid-gap is 26% off. Any that it didn't find in the gap (6) count as at its edge. That passed our mark. The tests of the method as it's run here weren't blind: the calculation, and our rules for which values count, were refined after results on those cases had been seen, though nothing was fitted to them."}, "values": {"host_band_gap_eV": 2.31, "stable_charges": [1, 0, -1, -2], "transition_levels": [{"charges": "+1/0", "above_valence_band_eV": 1.01, "below_conduction_band_eV": 1.29}, {"charges": "0/-1", "above_valence_band_eV": 1.71, "below_conduction_band_eV": 0.6}, {"charges": "-1/-2", "above_valence_band_eV": 2.17, "below_conduction_band_eV": 0.13}], "capture_of_a_carrier": {"charge_before": 1, "captures": "electron", "zero_phonon_line_eV": 1.29, "relaxation_energy_eV": 0.22, "mean_phonon_energy_meV": 38, "huang_rhys_factor": 5.7, "classical_barrier_to_nonradiative_capture_eV": 1.33, "emission_peak_if_radiative_eV": 1.08, "emission_width_at_300_K_eV": 0.27}}}, "DD-RSH-CAM": {"method": {"name": "DD-RSH-CAM supercell at one k-point, with the atoms relaxed from where r²SCAN left them after a search in PBEsol, and corrected for its size, with r²SCAN's changes of energy in a larger supercell of 96 atoms", "program": "Our DFT code, after the semilocal runs in VASP 6.6.1, with our own scripts for the search, the relaxations and the size correction", "known_error": "As it's run here, against 31 measured levels of 4d and 5d metals on a site (21 in Si or Ge), this method was 0.17 eV off on average, or 13% of the gap (32% at worst), and mostly too high, where guessing mid-gap is 25% off. Any that it didn't find in the gap (6) count as at its edge. That passed our mark. It gave no value for 2 more. The tests of the method as it's run here weren't blind: the calculation, and our rules for which values count, were refined after results on those cases had been seen, though nothing was fitted to them."}, "values": {"host_band_gap_eV": 2.46, "stable_charges": [1, 0, -1, -2], "transition_levels": [{"charges": "+1/0", "above_valence_band_eV": 1.07, "below_conduction_band_eV": 1.39}, {"charges": "0/-1", "above_valence_band_eV": 1.75, "below_conduction_band_eV": 0.71}, {"charges": "-1/-2", "above_valence_band_eV": 2.19, "below_conduction_band_eV": 0.27}], "capture_of_a_carrier": {"charge_before": 1, "captures": "electron", "zero_phonon_line_eV": 1.39, "relaxation_energy_eV": 0.24, "mean_phonon_energy_meV": 39, "huang_rhys_factor": 6.1, "classical_barrier_to_nonradiative_capture_eV": 1.35, "emission_peak_if_radiative_eV": 1.14, "emission_width_at_300_K_eV": 0.29}}}}, "agreement": "The functionals r²SCAN, HSE06 and DD-RSH-CAM agree that this defect can turn positive (a donor level) or negative (an acceptor level), and that it is stable at a charge of +1, 0, −1 and −2. A level counts here however deep it is, and needn't dope the crystal. Of the levels that can be compared, (−1/−2) differs most: r²SCAN, HSE06 and DD-RSH-CAM put it 97%, 94% and 89% of the way up their gaps, and differ by 8% of the gap. These results aren't independent: the hybrids start from r²SCAN's structures and spins, or from each other's, and try no other charge, and r²SCAN takes HSE06's band edges.", "formation_energy_from_the_elements_in_mid_gap": {"about": "The guest comes from its element at 0 K, and any atom that it replaces returns to its own, so no compound limits their chemical potentials. The Fermi level is in the middle of HSE06's gap, and each method has its own lowest charge there. The elements have r²SCAN's structures and magnetic orders in each method, but for weak moments and moves worth under 0.05 eV, and any change that r²SCAN found in a larger supercell is added in each. Unless it's noted otherwise, the r²SCAN and rev-vdW-DF2 values are VASP's, shifted by our DFT code's difference from it on single points in r²SCAN. The HSE06 value comes from the same code and supercells as its levels, with no dispersion forces. The rev-vdW-DF2 value comes from single points in VASP on r²SCAN's structures and spins, at each charge within 0.5 eV of the lowest in r²SCAN. HSE06's and rev-vdW-DF2's formation energies haven't been checked against measurements. HSE06's value rests on elemental Ru, and a hybrid is poorly suited to a metal with partly filled d bands.", "r²SCAN": {"program": "VASP, shifted towards our DFT code", "charge": 0, "energy_eV": 2.31}, "HSE06": {"program": "our DFT code", "charge": 0, "energy_eV": 2.08, "by_charge_with_fermi_level_at_valence_band_top_eV": {"+1": 1.07, "0": 2.08, "−1": 3.79, "−2": 5.96}}, "rev-vdW-DF2": {"program": "VASP, shifted towards our DFT code", "charge": 0, "energy_eV": 2.39}, "agreement": {"on_the_sign": "they agree", "spread_eV": 0.31, "spread_as_percent_of_the_mean_size": 14}}, "explaining_quantities": {"about": "These are for the first supercell, and the charges that came out stable, except those whose energy is only an estimate. Each functional relaxes from the last one's structure, and stops once it's predicted to gain under 8 meV more (16 in r²SCAN, after its first step), so distances may be a few hundredths of an Å off its own minimum, or still the last one's. One k-point can split bonds that should be equal, by as much as 6% for a soft centre in a narrow gap, and so a splitting of that size doesn't show a real distortion. A guest's move off its site may be false too. Orbitals are Kohn–Sham ones at the supercell's one k-point, which misses the band edges, and count from that functional's own valence-band top with no correction for the cell's charge, so they aren't transition levels. The nearest atoms needn't all be bonded.", "host_band_edges_on_r²SCAN's_structure_with_the_mean_potentials_aligned": {"r²SCAN": {"valence_band_top_eV": 0.0, "conduction_band_bottom_eV": 1.94}, "HSE06": {"valence_band_top_eV": -0.29, "conduction_band_bottom_eV": 2.02}}, "host_static_permittivity_in_r²SCAN_principal_values": [10.0, 10.0, 10.0], "r²SCAN": {"moments_and_shares": "within VASP's atomic spheres", "nearest_atoms_of_the_replaced_atom_Å": {"P": [2.37, 2.37, 2.37, 2.37]}, "by_charge": {"+1": {"nearest_atoms_Å": {"P": [2.29, 2.29, 2.3, 2.3]}, "guest_off_its_site_Å": 0.01, "largest_move_of_a_host_atom_Å": 0.08, "the_cell's_moment_μB": 0, "highest_filled_orbital": {"eV": -0.21, "percent_on_the_guest": 56}, "lowest_empty_orbital": {"eV": 1.07, "percent_on_the_guest": 62}}, "0": {"nearest_atoms_Å": {"P": [2.31, 2.31, 2.32, 2.32]}, "guest_off_its_site_Å": 0.08, "largest_move_of_a_host_atom_Å": 0.11, "the_cell's_moment_μB": 1, "moment_on_the_guest_μB": 0.52, "highest_filled_orbital": {"eV": 0.89, "percent_on_the_guest": 61}, "lowest_empty_orbital": {"eV": 1.44, "percent_on_the_guest": 63}}, "-1": {"nearest_atoms_Å": {"P": [2.33, 2.33, 2.33, 2.33]}, "guest_off_its_site_Å": 0.0, "largest_move_of_a_host_atom_Å": 0.09, "the_cell's_moment_μB": 2, "moment_on_the_guest_μB": 1.07, "highest_filled_orbital": {"eV": 1.24, "percent_on_the_guest": 63}, "lowest_empty_orbital": {"eV": 1.67, "percent_on_the_guest": 63}}, "-2": {"nearest_atoms_Å": {"P": [2.35, 2.35, 2.35, 2.35]}, "guest_off_its_site_Å": 0.01, "largest_move_of_a_host_atom_Å": 0.05, "the_cell's_moment_μB": 3, "moment_on_the_guest_μB": 1.6, "highest_filled_orbital": {"eV": 1.51, "percent_on_the_guest": 64}, "lowest_empty_orbital": {"eV": 2.36, "percent_on_the_guest": 62}}}}, "HSE06": {"moments_and_shares": "Hirshfeld's and Voronoi's, in our DFT code", "nearest_atoms_of_the_replaced_atom_Å": {"P": [2.37, 2.37, 2.37, 2.37]}, "by_charge": {"+1": {"nearest_atoms_Å": {"P": [2.27, 2.27, 2.28, 2.28]}, "guest_off_its_site_Å": 0.01, "largest_move_of_a_host_atom_Å": 0.1, "the_cell's_moment_μB": 0, "highest_filled_orbital": {"eV": -0.41, "percent_on_the_guest": 22}, "lowest_empty_orbital": {"eV": 1.54, "percent_on_the_guest": 34}}, "0": {"nearest_atoms_Å": {"P": [2.29, 2.29, 2.31, 2.31]}, "guest_off_its_site_Å": 0.09, "largest_move_of_a_host_atom_Å": 0.14, "the_cell's_moment_μB": 1, "moment_on_the_guest_μB": 0.54, "highest_filled_orbital": {"eV": 0.72, "percent_on_the_guest": 31}, "lowest_empty_orbital": {"eV": 1.93, "percent_on_the_guest": 36}}, "-1": {"nearest_atoms_Å": {"P": [2.33, 2.33, 2.33, 2.33]}, "guest_off_its_site_Å": 0.0, "largest_move_of_a_host_atom_Å": 0.1, "the_cell's_moment_μB": 2, "moment_on_the_guest_μB": 1.16, "highest_filled_orbital": {"eV": 1.09, "percent_on_the_guest": 34}, "lowest_empty_orbital": {"eV": 2.17, "percent_on_the_guest": 35}}, "-2": {"nearest_atoms_Å": {"P": [2.35, 2.35, 2.35, 2.35]}, "guest_off_its_site_Å": 0.0, "largest_move_of_a_host_atom_Å": 0.05, "the_cell's_moment_μB": 3, "moment_on_the_guest_μB": 1.75, "highest_filled_orbital": {"eV": 1.39, "percent_on_the_guest": 35}, "lowest_empty_orbital": {"eV": 2.86, "percent_on_the_guest": 13}}}}, "DD-RSH-CAM": {"moments_and_shares": "Hirshfeld's and Voronoi's, in our DFT code", "nearest_atoms_of_the_replaced_atom_Å": {"P": [2.38, 2.38, 2.38, 2.38]}, "by_charge": {"+1": {"nearest_atoms_Å": {"P": [2.27, 2.27, 2.28, 2.28]}, "guest_off_its_site_Å": 0.01, "largest_move_of_a_host_atom_Å": 0.11, "the_cell's_moment_μB": 0, "highest_filled_orbital": {"eV": -0.49, "percent_on_the_guest": 12}, "lowest_empty_orbital": {"eV": 1.79, "percent_on_the_guest": 33}}, "0": {"nearest_atoms_Å": {"P": [2.29, 2.29, 2.31, 2.31]}, "guest_off_its_site_Å": 0.1, "largest_move_of_a_host_atom_Å": 0.15, "the_cell's_moment_μB": 1, "moment_on_the_guest_μB": 0.62, "highest_filled_orbital": {"eV": 0.62, "percent_on_the_guest": 28}, "lowest_empty_orbital": {"eV": 2.15, "percent_on_the_guest": 34}}, "-1": {"nearest_atoms_Å": {"P": [2.33, 2.33, 2.34, 2.34]}, "guest_off_its_site_Å": 0.0, "largest_move_of_a_host_atom_Å": 0.11, "the_cell's_moment_μB": 2, "moment_on_the_guest_μB": 1.31, "highest_filled_orbital": {"eV": 0.96, "percent_on_the_guest": 30}, "lowest_empty_orbital": {"eV": 2.37, "percent_on_the_guest": 34}}, "-2": {"nearest_atoms_Å": {"P": [2.37, 2.37, 2.37, 2.37]}, "guest_off_its_site_Å": 0.0, "largest_move_of_a_host_atom_Å": 0.05, "the_cell's_moment_μB": 3, "moment_on_the_guest_μB": 1.94, "highest_filled_orbital": {"eV": 1.25, "percent_on_the_guest": 32}, "lowest_empty_orbital": {"eV": 3.06, "percent_on_the_guest": 3}}}}}, "structure": {"host": {"relaxed_in": "r²SCAN", "relaxed_by": "our DFT code", "cell": {"a": 5.473}, "sites": [["Ga", "1a", 0, 0, 0], ["Al", "3c", 0, 0.5, 0.5], ["P", "4e", 0.2502, 0.2502, 0.2502]], "starting_structure": "an ordered model of a disordered alloy, made by putting other elements into a structure from the Materials Project or the Crystallography Open Database and relaxing it with the learned potential PET-OMat"}, "defect_in_r²SCAN": {"supercell_vectors_Å": [[-5.473, -5.473, 5.473], [-5.473, 5.473, 5.473], [-5.473, 0.0, -10.945]], "the_16_nearest_atoms_from_the_guest_by_charge_Å": {"+1": [["P", 1.33, 1.32, 1.32], ["P", -1.32, 1.32, -1.33], ["P", 1.33, -1.33, -1.33], ["P", -1.33, -1.33, 1.33], ["Al", 0.04, -2.74, 2.73], ["Al", -0.02, 2.74, 2.74], ["Al", -2.74, -2.74, -0.04], ["Al", -0.03, -2.74, -2.74], ["Al", -2.74, 0.03, 2.74], ["Al", -2.74, 2.74, 0.03], ["Al", 2.74, -2.74, 0.03], ["Al", 2.75, -0.04, 2.74], ["Al", 2.75, 2.74, -0.04], ["Al", 0.03, 2.74, -2.75], ["Al", -2.74, -0.04, -2.75], ["Al", 2.74, 0.03, -2.75]], "0": [["P", 1.32, 1.39, 1.29], ["P", -1.33, 1.39, -1.28], ["P", 1.42, -1.22, -1.38], ["P", -1.42, -1.21, 1.38], ["Al", -0.01, -2.62, -2.71], ["Al", 0.01, -2.62, 2.71], ["Al", -2.75, -2.63, 0.01], ["Al", 2.76, -2.63, 0.0], ["Al", -2.74, 0.08, -2.71], ["Al", 2.74, 0.08, 2.71], ["Al", 0.0, 2.79, -2.71], ["Al", -0.01, 2.79, 2.71], ["Al", 2.74, 2.8, -0.02], ["Al", -2.74, 2.81, 0.02], ["Al", 2.78, 0.11, -2.77], ["Al", -2.78, 0.11, 2.77]], "-1": [["P", 1.37, 1.29, 1.38], ["P", -1.38, -1.28, 1.38], ["P", -1.38, 1.28, -1.38], ["P", 1.38, -1.28, -1.38], ["Al", -2.72, 2.69, -0.01], ["Al", 2.72, 2.69, 0.01], ["Al", 2.72, -2.69, -0.02], ["Al", -2.72, -2.69, 0.02], ["Al", -0.02, -2.69, 2.72], ["Al", 0.01, 2.69, 2.72], ["Al", -0.01, 2.69, -2.72], ["Al", 0.02, -2.69, -2.72], ["Al", 2.76, 0.01, 2.76], ["Al", -2.76, 0.01, -2.76], ["Al", -2.77, -0.01, 2.76], ["Al", 2.77, -0.01, -2.76]], "-2": [["P", -1.35, -1.36, 1.36], ["P", 1.35, 1.36, 1.36], ["P", 1.36, -1.36, -1.36], ["P", -1.35, 1.36, -1.36], ["Al", -2.71, 0.04, -2.71], ["Al", 2.71, 0.04, 2.72], ["Al", -2.72, -0.03, 2.72], ["Al", 2.72, -0.03, -2.72], ["Al", -2.71, 2.73, -0.03], ["Al", 2.71, 2.73, 0.03], ["Al", -2.72, -2.72, 0.04], ["Al", 0.02, 2.72, 2.71], ["Al", -0.02, 2.73, -2.71], ["Al", 2.72, -2.72, -0.04], ["Al", 0.04, -2.72, -2.72], ["Al", -0.04, -2.72, 2.73]]}}}, "notes": {"on all the methods": ["Charges from +3 to −3 were calculated, in a supercell of 48 atoms whose images lie 9.5 Å apart. There, at one mean-value k-point, away from Γ, VASP relaxed 47 defect structures with PBEsol, and then, with r²SCAN, the best at each charge that the defect held. A relaxation stops, often at its first step in the second functional, once it is predicted to gain under 4 meV more in the first or 8 meV in the second (16 after its first step), and that gain is counted. One that runs out of steps may have up to 50 meV left. The size correction (after Kumagai and Oba) uses a static permittivity of 10.0. Of the structures in PBEsol, 20 began from random distortions, at charges of +2, +1, 0, −1 and −2. Where PBEsol left other forms near the best there, the lowest few were relaxed in r²SCAN too. That stage found no clearly lower state that is counted.", "Only the nearest neighbours are listed, so longer bonds may be left out.", "Every value leaves out spin–orbit coupling, which in r²SCAN narrows the host's gap by 0.02 eV (1%).", "The host was relaxed with its symmetry kept. On a coarser k-mesh that both codes took, VASP's gap with the supercell's PAW files differs from our DFT code's in HSE06 by +0.003 eV (+0.1%), and in DD-RSH-CAM by +0.009 eV (+0.4%).", "DD-RSH-CAM's share of exact exchange comes from the electronic permittivity in r²SCAN, and wasn't made self-consistent. Fitted to the screening in the random-phase approximation on r²SCAN's bands, its inverse range is 1.24 Å⁻¹.", "The search can still miss a lower structure. In 91 settled defects of a random sample, twelve further random starting structures at each charge that they held lowered the least energy at some Fermi level by over 0.1 eV in 11, in r²SCAN's first supercell. The median of those falls was 0.4 eV (17% of the gap), and the largest 1.9 eV. Counting unstable charges too, 27 of 424 states fell by over 0.1 eV. This record's values include no such further random structures.", "To scale any error here, 0.1 eV is 4.3% of this crystal's gap in HSE06. The tests and other runs of ours that the methods' notes cite mostly used earlier builds of the programs."], "on r²SCAN": ["Aligned by the mean electrostatic potential, HSE06's valence-band top lies 0.29 eV below r²SCAN's, and its conduction-band bottom 0.08 eV above r²SCAN's, whose gap is 1.94 eV with the supercell's settings. Unless it is said below, a deep level stays put while those edges move, so its depth changes by that edge's shift.", "With r²SCAN, VASP also relaxed the states that are stable or nearly so in a larger supercell, of 96 atoms whose images lie 13.4 Å apart, and corrected them likewise. That changed their energies by −0.12 eV at +1, −0.10 eV at 0, −0.05 eV at −1 and −0.10 eV at −2. The results include those changes, while the structures and the relaxation that follows a capture are the first cell's. Any other charge takes the change of the nearest one that was repeated. Counting from the valence-band top, the first cell alone gave (+1/0) at 1.10 eV; (0/−1) at 1.76 eV; (−1/−2) at 2.29 eV.", "At a charge of −1, with two unpaired electrons and 83% of the atoms' spin on one Ru, it has 4 P at 2.33 Å, where Ga had 4 P at 2.37 Å. At a charge of −2, with three unpaired electrons and 83% of the atoms' spin on one Ru, it has 4 P at 2.35 Å, where Ga had 4 P at 2.37 Å. At a charge of 0, with one unpaired electron and 76% of the atoms' spin on one Ru, it has 4 P at 2.32 Å, where Ga had 4 P at 2.37 Å. At a charge of +1, it has 4 P at 2.30 Å, where Ga had 4 P at 2.37 Å.", "These energies put the crystal 3 meV per atom above its competing phases of other formulas, which is within the functional's error, so it is taken as level with them, which narrows the chemical potentials' range or fixes them.", "At a charge of +1 the defect can capture an electron from the conduction-band bottom, which frees 1.18 eV. The atoms then move, by 1.6 amu^½ Å in mass-weighted distance, and give 0.21 eV to phonons, so the emission peaks at 0.97 eV. Of that relaxation, 0.05 eV is the correction for the cell's size, mostly for the ions' polarisation beyond it. The motion and its forces are only those within the cell. By the forces that set off that motion, the phonons' mean energy is 38 meV, and so the Huang–Rhys factor is 5.4. That makes the band 0.21 eV wide at half its height in the cold, and 0.26 eV at 300 K. The two states' parabolas cross 1.1 eV up, which is the classical barrier to capture without light. Any error in HSE06's gap passes into these energies. Stiff modes rule the phonons' mean energy, so the Huang–Rhys factor is a lower bound. This isn't the light of a transition within Ru's own d or f shells, which wasn't calculated. In our tests of an earlier version of this method in GaN, emission peaks were 0.15 to 0.9 eV too low, or 4 to 26% of its gap.", "Where Ru has a partly filled d or f shell, its levels are less sure, since r²SCAN misplaces such a shell. That near the conduction-band bottom, and at so high a charge, (−1/−2) may not lie in the gap at all, given the error of the correction for the cell's size.", "With the Fermi level at the valence-band top, the formation energy is 2.54 eV at a charge of +3. By these runs that charge is never stable, and in a larger cell the defect may not keep it.", "At a charge of −3, where it isn't stable, the last carriers may be the band's own, which only so small a cell holds near the defect. The size correction reaches 1.5 eV in the first supercell, so the energy at a charge of −3 is less sure. The level (−1/−2) lies inside r²SCAN's own conduction band, and would leave the gap if it moved with that edge to HSE06's.", "The chemical potentials rest on energies at 0 K in r²SCAN, by our DFT code, of the elements, the host and any competing phases, each relaxed within its symmetry and searched for lower magnetic states in small cells. Those phases were picked from lists of known and predicted crystals by earlier calculations and learned potentials' estimates, so one may have been missed. Unmeasured cells that seem to be only the host with a little of the guest weren't counted."], "on HSE06": ["Our DFT code then relaxed the perfect cell and seven of the defect's structures in HSE06, on the same lattice. The perfect cell's atoms hardly moved. The valence-band top and the gap of 2.31 eV are HSE06's by our DFT code for the crystal's own cell, whose atoms were relaxed likewise, but on a k-mesh and with its symmetry kept. That hardly changed the gap.", "At each structure's end our DFT code searched for a lower electronic state, with the net spin free. The atoms were held in that search, so it can miss a state that is lower only once they have moved. For the states that count it found none more than 0.03 eV lower.", "With r²SCAN, VASP also relaxed the states that are stable or nearly so in a larger supercell, of 96 atoms whose images lie 13.4 Å apart, and corrected them likewise. That changed their energies by −0.12 eV at +1, −0.10 eV at 0, −0.05 eV at −1 and −0.10 eV at −2. HSE06 wasn't run in that cell, and its energies at those charges are given the same changes. Any other charge takes the change of the nearest one that was repeated.", "As the Fermi level rises through the gap, the defect's charge goes from +1 to 0, then −1, then −2. (+1/0) lies 1.01 eV above the valence-band top and 1.29 eV below the conduction-band bottom. (0/−1) lies 1.71 eV above the valence-band top and 0.60 eV below the conduction-band bottom. (−1/−2) lies 2.17 eV above the valence-band top and 0.13 eV below the conduction-band bottom.", "Counting from the valence-band top, the study from r²SCAN's energies, in the same gap, has (+1/0) at 1.13 eV; (0/−1) at 1.81 eV; (−1/−2) at 2.24 eV.", "At a charge of −1, with two unpaired electrons and 58% of the atoms' spin on one Ru, it has 4 P at 2.33 Å, where Ga had 4 P at 2.37 Å. At a charge of 0, with one unpaired electron and 55% of the atoms' spin on one Ru, it has 4 P at 2.30 Å, where Ga had 4 P at 2.37 Å. At a charge of −2, with three unpaired electrons and 58% of the atoms' spin on one Ru, it has 4 P at 2.35 Å, where Ga had 4 P at 2.37 Å. At a charge of +1, it has 4 P at 2.28 Å, where Ga had 4 P at 2.37 Å.", "The defect's own relaxation in HSE06 gained 0.02 eV at +3, 0.01 eV at +2, 0.01 eV at +1, 0.01 eV at 0, 0.00 eV at −1, 0.00 eV at −2 and 0.01 eV at −3.", "At a charge of +1 the defect can capture an electron from the conduction-band bottom, which frees 1.29 eV. The atoms then move, by 1.7 amu^½ Å in mass-weighted distance, and give 0.22 eV to phonons, so the emission peaks at 1.08 eV. Of that relaxation, 0.05 eV is the correction for the cell's size, mostly for the ions' polarisation beyond it. The motion and its forces are only those within the cell. By the forces that set off that motion, the phonons' mean energy is 38 meV, and so the Huang–Rhys factor is 5.7. That makes the band 0.21 eV wide at half its height in the cold, and 0.27 eV at 300 K. The two states' parabolas cross 1.3 eV up, which is the classical barrier to capture without light. Any error in HSE06's gap passes into these energies. Stiff modes rule the phonons' mean energy, so the Huang–Rhys factor is a lower bound. This isn't the light of a transition within Ru's own d or f shells, which wasn't calculated. This hybrid's light, as it's calculated here, wasn't checked against measurement.", "Where Ru has a partly filled d or f shell, its levels are less sure, since its starting structures and spins come from semilocal functionals, and a hybrid too can misplace such a shell. That near the conduction-band bottom, and at so high a charge, (−1/−2) may not lie in the gap at all, given the error of the correction for the cell's size."], "on DD-RSH-CAM": ["Our DFT code then relaxed the perfect cell and seven of the defect's structures in DD-RSH-CAM, on the same lattice. The perfect cell's atoms moved by up to 0.01 Å, which gained 0.01 eV, and the defect's structures were given the same moves beforehand. The valence-band top and the gap of 2.46 eV are DD-RSH-CAM's by our DFT code for the crystal's own cell, whose atoms were relaxed likewise, but on a k-mesh and with its symmetry kept. That widened the gap by 0.01 eV. DD-RSH-CAM's share of exact exchange falls from 100% at short range to 13% at long range, which is the inverse of the crystal's electronic permittivity, and is half way between at 0.4 Å.", "At each structure's end our DFT code searched for a lower electronic state, with the net spin free. The atoms were held in that search, so it can miss a state that is lower only once they have moved. For the states that count it found none more than 0.03 eV lower.", "With r²SCAN, VASP also relaxed the states that are stable or nearly so in a larger supercell, of 96 atoms whose images lie 13.4 Å apart, and corrected them likewise. That changed their energies by −0.12 eV at +1, −0.10 eV at 0, −0.05 eV at −1 and −0.10 eV at −2. DD-RSH-CAM wasn't run in that cell, and its energies at those charges are given the same changes. Any other charge takes the change of the nearest one that was repeated.", "As the Fermi level rises through the gap, the defect's charge goes from +1 to 0, then −1, then −2. (+1/0) lies 1.07 eV above the valence-band top and 1.39 eV below the conduction-band bottom. (0/−1) lies 1.75 eV above the valence-band top and 0.71 eV below the conduction-band bottom. (−1/−2) lies 2.19 eV above the valence-band top and 0.27 eV below the conduction-band bottom.", "Counting from the valence-band top, the study from r²SCAN's energies, in HSE06's gap of 2.3 eV, has (+1/0) at 1.13 eV; (0/−1) at 1.81 eV; (−1/−2) at 2.24 eV. That puts (+1/0) 1.18 eV, (0/−1) 0.50 eV and (−1/−2) 0.07 eV below HSE06's conduction-band bottom.", "At a charge of −1, with two unpaired electrons and 65% of the atoms' spin on one Ru, it has 4 P at 2.34 Å, where Ga had 4 P at 2.38 Å. At a charge of 0, with one unpaired electron and 62% of the atoms' spin on one Ru, it has 4 P at 2.30 Å, where Ga had 4 P at 2.38 Å. At a charge of −2, with three unpaired electrons and 65% of the atoms' spin on one Ru, it has 4 P at 2.37 Å, where Ga had 4 P at 2.38 Å. At a charge of +1, it has 4 P at 2.27 Å, where Ga had 4 P at 2.38 Å.", "The defect's own relaxation in DD-RSH-CAM gained 0.05 eV at +3, 0.04 eV at +2, 0.03 eV at +1, 0.02 eV at 0, 0.01 eV at −1, 0.01 eV at −2 and 0.02 eV at −3.", "At a charge of +1 the defect can capture an electron from the conduction-band bottom, which frees 1.39 eV. The atoms then move, by 1.8 amu^½ Å in mass-weighted distance, and give 0.24 eV to phonons, so the emission peaks at 1.14 eV. Of that relaxation, 0.05 eV is the correction for the cell's size, mostly for the ions' polarisation beyond it. The motion and its forces are only those within the cell. By the forces that set off that motion, the phonons' mean energy is 39 meV, and so the Huang–Rhys factor is 6.1. That makes the band 0.23 eV wide at half its height in the cold, and 0.29 eV at 300 K. The two states' parabolas cross 1.4 eV up, which is the classical barrier to capture without light. Any error in DD-RSH-CAM's gap passes into these energies. Stiff modes rule the phonons' mean energy, so the Huang–Rhys factor is a lower bound. This isn't the light of a transition within Ru's own d or f shells, which wasn't calculated. This hybrid's light, as it's calculated here, wasn't checked against measurement.", "Where Ru has a partly filled d or f shell, its levels are less sure, since its starting structures and spins come from semilocal functionals, and a hybrid too can misplace such a shell. That near the conduction-band bottom, and at so high a charge, (−1/−2) may not lie in the gap at all, given the error of the correction for the cell's size."]}, "run_times": ["HSE06 single point, with a search for lower states, in our DFT code, 2 runs (48 atoms): 78 to 298 s each on 8 vCPUs (AMD EPYC, Intel Xeon).", "HSE06 relaxation, with a search for lower states, in our DFT code, 8 runs (48 atoms): 37 to 610 s each on 8 vCPUs (AMD EPYC, Intel Xeon).", "HSE06 band edges of the host in our DFT code, 2 runs (8 atoms): 6 to 11 s each on 16 vCPUs (AMD EPYC, Intel Xeon).", "HSE06 relaxation of the host's own cell in our DFT code (8 atoms): 13 s on 8 vCPUs (AMD EPYC).", "DD-RSH-CAM single point, with a search for lower states, in our DFT code, 2 runs (48 atoms): 105 to 480 s each on 8 vCPUs (AMD EPYC, Intel Xeon).", "DD-RSH-CAM relaxation, with a search for lower states, in our DFT code, 8 runs (48 atoms): 64 to 1,122 s each on 8 vCPUs (AMD EPYC, Intel Xeon).", "DD-RSH-CAM band edges of the host in our DFT code, 2 runs (8 atoms): 10 to 30 s each on 16 vCPUs (AMD EPYC, Intel Xeon).", "DD-RSH-CAM relaxation of the host's own cell in our DFT code (8 atoms): 17 s on 8 vCPUs (AMD EPYC).", "HSE06 single point of a reference in our DFT code, 2 runs (2 to 4 atoms): 24 to 35 s each on 8 vCPUs (AMD EPYC).", "r²SCAN single point, with a search for lower states, in our DFT code, 5 runs (48 atoms): 29 to 169 s each on 8 vCPUs (AMD EPYC, Intel Xeon).", "r²SCAN single point of a reference in our DFT code, 2 runs (2 to 4 atoms): 4 to 6 s each on 8 vCPUs (AMD EPYC).", "G₀W₀ of the host in our DFT code (8 atoms): 7 s on 16 vCPUs (AMD EPYC).", "G₀W₀ of a doped supercell in our DFT code (48 atoms): 36 s on 16 vCPUs (AMD EPYC)."]}